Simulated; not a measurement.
{"formula": "Y2Si3O3N4", "space_group": "P-42_1m", "property": "dielectric response", "method": {"name": "r²SCAN perturbation theory, at 0 K", "program": "dft", "known_error": "In our tests against measurements, in r²SCAN, electronic permittivities of main-group and closed-shell compounds were typically 4% too high (65 crystals), and static ones under 20 were 4% off (85, mostly measured at room temperature)."}, "notes": ["The indices and the reflectance, at normal incidence, hold well below the gap and above the vibrations, and the polarisability is by Clausius and Mossotti's relation. A single permittivity is a mean over directions, and the single index and the reflectance follow from the mean electronic permittivity. The principal indices are listed lowest first, and the birefringence is their spread.", "Tensors have x along a and y in the plane of a and b, and a Born tensor is that of the atom at its site's listed position, with a row for each direction of the field. An element's sites are numbered in the structure's order.", "The listed frequencies are harmonic, at Γ and transverse, with each degenerate set given once. Stability away from Γ wasn't calculated.", "The static permittivity is for a cell that keeps its shape, so it leaves out any part from a piezoelectric strain.", "The remaining notes are on the crystal's structure and ground state.", "The gap in r²SCAN is typically 20 to 30% too narrow, by our tests."], "structure": {"cell": {"a": 7.591, "c": 4.903}, "sites": [["Y", "4e", 0.1702, 0.6702, 0.4965], ["Si", "2a", 0, 0, 0], ["Si", "4e", 0.3551, 0.8551, 0.0549], ["O", "2c", 0, 0.5, 0.8165], ["O", "4e", 0.3688, 0.8688, 0.7218], ["N", "8f", 0.0766, 0.1677, 0.7928]], "relaxed_in": "r²SCAN", "starting_structure": "a calculated one from the Materials Project"}, "values": {"static_permittivity": 13.1, "electronic_permittivity": 4.18, "ionic_permittivity": 8.91, "refractive_index": 2.04, "principal_refractive_indices": [2.042, 2.045, 2.045], "birefringence": 0.002, "reflectance_below_the_gap": 0.118, "electronic_polarisability_Å3_per_formula_unit": 17.3, "static_permittivity_tensor": [[14.5, 0, 0], [0, 14.5, 0], [0, 0, 10.3]], "electronic_permittivity_tensor": [[4.18, 0, 0], [0, 4.18, 0], [0, 0, 4.17]], "born_charges_e": [{"site": "Y", "mean": 3.73, "tensor": [[3.72, 0.11, -0.35], [0.11, 3.72, -0.35], [-0.2, -0.2, 3.75]]}, {"site": "Si1", "mean": 3.35, "tensor": [[3.5, 0.17, 0], [-0.17, 3.5, 0], [0, 0, 3.04]]}, {"site": "Si2", "mean": 2.98, "tensor": [[2.94, -0.19, -0.02], [-0.19, 2.94, -0.02], [-0.07, -0.07, 3.08]]}, {"site": "O1", "mean": -2.24, "tensor": [[-2.45, 0.63, 0], [0.63, -2.45, 0], [0, 0, -1.83]]}, {"site": "O2", "mean": -2.17, "tensor": [[-1.9, -0.05, 0.07], [-0.05, -1.9, 0.07], [0.07, 0.07, -2.72]]}, {"site": "N", "mean": -2.55, "tensor": [[-2.64, -0.29, 0.26], [-0.44, -2.65, 0.26], [0.3, 0.36, -2.35]]}], "infrared_active_frequencies_cm-1": [109, 161, 167, 217, 221, 262, 275, 291, 325, 331, 354, 387, 412, 453, 471, 528, 555, 611, 674, 719, 766, 771, 857, 886, 914, 965, 1041, 1049], "permittivity_that_each_adds": [0.1, 4.04, 0.0, 0.03, 0.47, 0.54, 0.98, 0.02, 0.08, 0.18, 0.02, 0.01, 0.01, 0.02, 1.17, 0.13, 0.0, 0.01, 0.05, 0.01, 0.04, 0.06, 0.01, 0.4, 0.15, 0.39, 0.0, 0.0], "other_optical_frequencies_cm-1": [95, 116, 135, 193, 240, 245, 260, 295, 309, 322, 346, 374, 488, 495, 518, 649, 684, 735, 758, 867, 995, 1049, 1076], "highest_polar_longitudinal_frequency_cm-1": 1065}, "ground_state": {"method": "r²SCAN", "program": "dft", "energy_above_hull_meV_per_atom": 26, "magnetic_order": "none"}, "notes_on_the_results": {"notes": ["Of the 8.91 that the ions add to the mean permittivity, 4.04 comes from the vibration at 161 cm⁻¹ (kinetic energy 48% Y, 27% N and 18% Si), 1.17 from that at 471 cm⁻¹ (37% N, 32% O and 31% Si) and 0.98 from that at 275 cm⁻¹ (58% Y, 25% N and 14% Si). The polar vibrations' mean frequency, weighted by what each adds and taken over inverse squares, is 211 cm⁻¹.", "The lowest optical vibration's kinetic energy is 97% Y, and the highest one's 76% N and 23% Si."]}, "run_times": {"this_property": ["r²SCAN DFPT Γ-point phonons, permittivity and Born charges with their ground state (24 atoms, 45 k-points, further k-points of its own for the field's response): 88 s on 16 vCPUs (Intel Xeon Platinum 8259CL)."]}}